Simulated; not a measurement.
{"formula": "K2MgBeP2", "space_group": "Ibam", "property": "relaxed structure and formation energy", "method": {"name": "r²SCAN+rVV10", "program": "dft"}, "notes": ["A learned potential took the relaxation's first steps, and DFT finished it. No distortion of lower symmetry was looked for, except any that an order of spins or orbitals brings, so the crystal may be unstable against one.", "The hull is built from a list of measured and predicted phases of these elements, in the same method. Most of those were relaxed by a learned potential and then loosely by DFT, which in a few left the potential's cell as it was.", "Our list of phases has no other structure of this formula, so none was compared.", "The gap in r²SCAN+rVV10 is typically 20 to 30% too narrow, by our tests."], "values": {"formation_energy_eV_per_atom": -0.625, "energy_above_hull_meV_per_atom": 78, "cohesive_energy_eV_per_atom": 3.06, "band_gap_eV": 2.01, "gap_is_direct": false, "least_direct_gap_eV": 2.06, "density_g_per_cm3": 2.2, "volume_Å3_per_atom": 21.81, "magnetic_order": "none", "dimensions_of_bonding": 3, "is_polar": false, "nearest_neighbours_Å": {"Be–P": 2.35, "Mg–P": 2.57, "K–P": 3.1}, "neighbours": {"K": "5 P at 3.10 to 3.53 Å, 2 Mg at 3.37 Å and 2 Be at 3.37 Å [1 more P at 3.91 Å]", "Mg": "4 P at 2.57 Å [MgP₄ tetrahedron, angles 99 to 121°]", "Be": "4 P at 2.35 Å [BeP₄ tetrahedron, angles 102 to 114°]", "P": "2 Be at 2.35 Å, 2 Mg at 2.57 Å and 5 K at 3.10 to 3.53 Å"}, "shortest_distances_of_other_pairs_Å": {"Mg–Be": 2.97, "Mg–Mg": 2.97, "Be–Be": 2.97, "K–K": 3.67}, "lowest_mixture_of_other_formulas": [{"formula": "KBeP", "space_group": "Pnma", "share_of_atoms": 0.5, "formation_energy_eV_per_atom": -0.591, "structure_is_from": "OQMD"}, {"formula": "KMgP", "space_group": "P4/nmm", "share_of_atoms": 0.5, "formation_energy_eV_per_atom": -0.816, "structure_is_from": "the Materials Project"}], "energy_above_that_mixture_meV_per_atom": 78}, "structure": {"cell": {"a": 5.93, "b": 14.854, "c": 5.943}, "sites": [["K", "8j", 0.2497, 0.1773, 0], ["Mg", "4a", 0, 0, 0.25], ["Be", "4b", 0.5, 0, 0.25], ["P", "8j", 0.2194, 0.4143, 0]], "relaxed_in": "r²SCAN+rVV10", "before_relaxation": {"source": "a calculated one from the Alexandria database", "space_group": "Ibam", "cell": {"a": 5.962, "b": 15.228, "c": 5.972}, "sites": [["K", "8j", 0.2499, 0.1743, 0], ["Mg", "4a", 0, 0, 0.25], ["Be", "4b", 0.5, 0, 0.25], ["P", "8j", 0.2172, 0.416, 0]]}}, "notes_on_the_results": {"notes": ["Through its 4 P, Mg shares edges with 2 Mg and 2 Be, and corners with 4 Be. Through its 4 P, Be shares edges with 2 Mg and 2 Be, and corners with 4 Mg. That count leaves out K.", "The strongest bonds, judged by their lengths, form a three-dimensional network, which would be layers without the K–P bonds of 3.53 Å or more.", "The formation energy is relative to bcc K, hcp Mg, hcp Be and black P (measured enthalpies usually start from red P or else from white P, which lies higher).", "No moments survive from a start with parallel spins.", "The band gap is indirect, from the zone-boundary point k = (0, 1, 0) to Γ. The least direct gap lies at Γ. Here k is in the reciprocal axes of the conventional cell."], "on_the_method": {"known_error": "On compounds with a large volume per atom in our tests, it missed measured formation enthalpies by 0.06 eV per atom and volumes by 1.7% on average. Its competing phases and elements may have used any of our builds. Put on one zero, their energies agreed within 0.13 meV per atom in nine of ten, but about one magnetic run in fifty ended in another state."}}, "run_times": {"relaxation_and_ground_state": ["The learned potential PET-MAD, first guess at the structure, which DFT may not use (12 atoms): 12 s on 4 vCPUs (AMD EPYC).", "r²SCAN+rVV10 single point, 2 runs (12 atoms): 12 s (147 k-points) and 16 s (32 k-points, spin-polarised) on 4 vCPUs (Intel Xeon).", "r²SCAN+rVV10 relaxation (12 atoms, 32 k-points, 5 steps): 14 s on 4 vCPUs (Intel Xeon).", "r²SCAN+rVV10 single point with band energies (12 atoms, 32 k-points, bands at 61 k-points): 6 s on 16 vCPUs (Intel Xeon).", "r²SCAN+rVV10 single point with band energies, 5 runs (12 atoms, 32 k-points): from 6 s (bands at 7 k-points) to 11 s (bands at 9 k-points) on 4 vCPUs (Intel Xeon), summing to 43 s.", "Together these used 8.1 vCPU-minutes."]}}